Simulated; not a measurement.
{"title": "A matched pair for the selective deposition of Ru: Ru(tmm)(CO)₃, with hexyne as the inhibitor, on Ru(0001) and on AlN", "precursor": "Ru(tmm)(CO)₃ [tricarbonyl(trimethylenemethane)ruthenium]", "inhibitor": "hexyne [3-hexyne]", "co-reactant": "H₂ [hydrogen]", "series": ["Selective deposition: Ru(tmm)(CO)₃ [tricarbonyl(trimethylenemethane)ruthenium], after each inhibitor, on two surfaces. The first is bare Ru(0001), and the second is AlN(0001), with NH₂ on three in four of the top Al atoms and NH₃ on the rest", "Selective deposition: Ru(tmm)(CO)₃ [tricarbonyl(trimethylenemethane)ruthenium], after hexyne [3-hexyne], on two surfaces. The first is bare Ru(0001), and the second is each member in turn"], "method": "Plane-wave PAW DFT, on periodic slabs. Learned potentials quenched any glass and proposed the poses and paths, and r²SCAN+rVV10 refined the lowest, so it gives the structures, bond lengths and charges. The other functionals' energies are single points on those structures, with hybrids only where the slab has a gap. A lower pose or path may exist, and only a few sorts of first reaction were searched. On a layer those were up to three sorts at what is left of the surface, and one attack on the inhibitor.", "known_errors": "Such calculations failed our test of whether they predict a measured selectivity. A kinetic rule, which we fixed beforehand, turned their energies into a call of growth on one surface, on the other, or with no selectivity. It was right for 22 of 50 published cases (44%), where always saying “no selectivity” is right for 25. Of the 25 selective cases it got 6 and had 3 backwards, and it called 9 of the other 25 selective. Where all the functionals agreed it was right for 19 of 38. On 24 further cases it got 11, as does that same guess. This tests the slabs, the energies and that rule together, and says nothing of any one energy's accuracy. The simpler comparisons of rates that are given here weren't tested themselves, and neither they nor the methods' agreement should be read as a forecast of whether or where a film grows. Each surface is one small, ideal patch, which is taken to stay as it is. A rate is that of the most reactive site that was found, however scarce, so a face with few such sites can seem as reactive as one with many. Steps, grain boundaries, dirt, later reactions, the precursor's decomposition in the gas and the growth of nuclei are left out, so a ratio of first steps' rates isn't a film's selectivity. This method's transition states missed our check against measurements: r²SCAN+rVV10 put 18 of 19, mostly of small molecules on silicon and metals, lower against the gas than experiments do, and was off by 0.38 eV on average (76% of their mean size, or 3.7 decades in a rate at 250 °C), and rev-vdW-DF2 by 0.30 eV (59%). A second check judged r²SCAN+rVV10's mean errors by pass marks that we fixed beforehand. Its measurements are mostly of small molecules, and its desorptions mostly of weakly bound ones, near 200 K. The 55 free-energy barriers to desorption from metals were 22% off, mostly too high, which passes, but is no better than guessing one value for all (rev-vdW-DF2 was 30% off, mostly too low, and misses). Without Au and Ag r²SCAN+rVV10's error is 32%, which would miss. The 31 on bare oxides and graphite were 18% off, which passes (rev-vdW-DF2 was 29% off, and misses). The 20 prefactors of desorption were 1.5 decades off, mostly too high, which only just passes, but is no better than guessing one value for all. The 16 free-energy barriers to a first reaction on metals were 26% off, mostly too low, which misses (rev-vdW-DF2 was 26% off, mostly too low, and misses). The 14 free-energy barriers to a layer's decomposition on metals were 51% off, mostly too high, which misses, and is no better than guessing one value for all (rev-vdW-DF2 was 50% off, and misses). The worst was four times too high, in a perfect layer that left its fragments no free site, and 3 more layers gave no value. The 10 chances that a precursor reacts at a collision were 4.2 decades off, too high in 8, which misses, and is no better than guessing one value for all (rev-vdW-DF2 was 4.0 decades off, too high in 8, and misses). About half of those references are our estimates from the dose that saturates a face, whereas the calculation is for its best site. The 12 chances that H₂ or CH₄ reacts at a collision with a metal were 1.6 decades off, too high in 12, which passes (rev-vdW-DF2 was 1.0 decades off, too high in 10, and passes). The 43 full layers' densities were 27% off, which misses. On metals the outcome was right for 42 of 43 molecules that react on heating, and 18 of 27 that leave whole, which misses. Another 5 of its slowest cases hadn't ended. No rate was checked for a precursor of Mo, Ru or Hf, on a native oxide, or for any precursor on a layer.", "definitions": "Energies are electronic ones, in eV, with no zero-point term. A binding energy, a top and a reaction energy count from the surface and the molecule apart, and are negative where they lie lower. A reaction's top is its highest saddle, or what stands in for one, and its products may lie higher still. Its barrier is that top above the whole molecule's bound state, as it's given. No barrier was searched between that state and the gas or a path's start, so the desorption barrier is taken as the binding's size. A reaction's values are those of the site where its path was followed, and its product may lie lower at another. A table of the fastest reaction's rates takes each method's own fastest at each temperature. But on a layer each reaction's way in from the gas was followed too, and gives the top where it's the harder step. A layer's loss counts from the intact layer, with any co-reactant apart. It's that of one of the better-held molecules, so a weaker one may go sooner, and the last ones later. A method that has no value for it is given r²SCAN+rVV10's in the fates. Those and the uptakes are a freshly dosed layer's, before any co-reactant. A star marks what is bound to the surface, and ·H a molecule or ligand that has taken up a hydrogen.", "rates": {"about": "Rates are by transition-state theory, from each named method's energies on r²SCAN+rVV10's structures, with a value for each temperature. The spread is the range of the methods' logarithms. rev-vdW-DF2 and optB88-vdW are close kin, so their agreement shows little. Gases are ideal, with their translation, rigid rotation, symmetry number and spin. Calculated vibrations are r²SCAN+rVV10's harmonic ones, of the whole molecule and of the surface's light atoms that it engages. A small imaginary one counts as real, and any under 50 cm⁻¹ is raised to that. Estimated vibrations come from a rule of ours, which turns a gas's rigid motions into soft vibrations and is fitted to calculated ones, so their prefactors are only typical ones. On 919 calculated states, most of them outside that fit, it misses the free energy's thermal part by 12% on average (about 13-fold in a rate at 280 °C), and by far more with bulky ligands, so it's shifted to match a like calculated state where there is one. For a bulky precursor that is bonded or reacting on an insulator's layer, that shift instead comes from fits of ours to how tightly its structure is held, made on about 4,000 calculated states. With each face left out in turn, they miss those states' thermal part by 5% on average (about threefold in a rate at 250 °C). They're less sure in the most crowded states, and at a top that is no saddle. On a conductor's layer the same fits are used, and are less sure, since they were made on insulators. They're corrected there by half of their mean miss on the clean face, for that precursor or else for others. Every site is taken to cover 0.2 nm², to match the calculated one, to ignore its neighbours and to trap each molecule that strikes it while it's empty. Desorption follows from that by detailed balance. “At once” marks a constant over kT/h, about 10¹³ s⁻¹, where this theory fails and no spread is given. A reaction's rate is how fast an unreacted site is converted for good, if that were its only reaction. A product can fall back until its by-product leaves, or until a further step uses it up, which is assumed to take a second. Only the time that a site spends unreacted is counted, so a rate can exceed that step's. A layer's group that leaves as a molecule counts as lost only once it's in the gas. An H atom that splits off an arriving molecule on a metal is assumed not to return. The rate includes the wait for a molecule, so it can't exceed the collisions, and methods that all reach that limit may still differ on the barrier. Tunnelling, other conformers and a weakly bound molecule's free gliding are left out, so the spread isn't the whole error. These are single steps on an ideal face, and not rates of growth.", "celsius": [150, 250, 350], "pressures_Pa": {"precursor": 10, "inhibitor": 100, "co-reactant": 100}}, "surfaces": {"Ru(0001)": {"is": "bare Ru(0001)", "work_function_eV": {"r²SCAN+rVV10": 5.15}}, "AlN": {"is": "AlN(0001), with NH₂ on three in four of the top Al atoms and NH₃ on the rest", "note": "The slab is undoped, so the field of the crystal's spontaneous polarisation isn't screened by carriers. Its lowest empty level lies at its back, which narrows its gap and can take an adsorbate's electron.", "slab's_band_edges_from_the_vacuum_eV": {"r²SCAN+rVV10": {"highest_filled": -5.23, "lowest_empty": -2.34}, "HSE06-D3(BJ)": {"highest_filled": -5.87, "lowest_empty": -2.4}}}}, "precursor_on_the_clean_surfaces": {"Ru(0001)": {"cell": "1.01 nm², 64 atoms before the gas, 3×3 k-points and 540 eV", "doubts": ["Some of these results are doubtful; see the notes after them."], "whole_molecule": {"held_by": "10 bonds between its C and the face's Ru, 3 bonds between its Ru and the face's Ru and 1 bond between its O and the face's Ru", "shortest_distances_Å": {"its C to the face's Ru": 2.0, "its Ru to the face's Ru": 2.66, "its O to the face's Ru": 2.19}, "its_most_stretched_bond": "Ru–C, by 61%", "bader_charge_of_the_bound_molecule_e": -1.39, "binding_energy_eV": {"r²SCAN+rVV10": -4.17, "rev-vdW-DF2": -3.54, "optB88-vdW": -3.2, "spread": "0.97 eV (23%)"}, "vibrations": "calculated", "desorption": {"log10_prefactor_per_second_at_250_C": 18.9, "log10_rate_constant_per_second": {"r²SCAN+rVV10": [-32.3, -22.5, -15.8], "rev-vdW-DF2": [-24.7, -16.3, -10.7], "optB88-vdW": [-20.7, -13.1, -8.0], "spread": [11.6, 9.4, 7.8]}}}, "fastest_reaction_by_r²SCAN+rVV10_at_250_C": {"equation": "Ru(tmm)(CO)₃ → C₇H₅O₃Ru* + H*, by C–H scission", "doubts": ["Its top is the highest structure on the lowest way through all that DFT's search calculated, and may be no true saddle.", "Some of these results are doubtful; see the notes after them."], "sort": "scission of one of its C–H bonds", "lengths_at_its_top_Å": {"C–H, parting": 1.57}, "bader_charge_of_the_gas's_atoms_at_its_end_e": -1.74, "barrier_eV": {"r²SCAN+rVV10": 0.26, "rev-vdW-DF2": 0.26, "optB88-vdW": 0.31, "spread": "0.05 eV (19%)"}, "reaction_energy_eV": {"r²SCAN+rVV10": -4.55, "rev-vdW-DF2": -3.88, "optB88-vdW": -3.49, "spread": "1.06 eV (23%)"}, "vibrations": "calculated", "log10_prefactor_per_second_at_250_C": 13.1, "notes_on_the_results": {"doubts": ["An approximate top stands in for its transition state, so its rate is rough."]}}, "log10_rate_of_the_fastest_reaction_per_site_per_second": {"r²SCAN+rVV10": [4.2, 4.2, 4.1], "rev-vdW-DF2": [4.2, 4.2, 4.1], "optB88-vdW": [4.2, 4.2, 4.1], "spread": [0.0, 0.0, 0.0]}, "other_reactions": [{"equation": "Ru(tmm)(CO)₃ → Ru(tmm)(CO)₂* + CO*", "doubts": ["Some of these results are doubtful; see the notes after them."], "r²SCAN+rVV10": {"reaction_energy_eV": -4.26}, "notes_on_the_results": {"doubts": ["At 250 °C its product mostly falls back.", "Its top has no imaginary vibration among the atoms that were moved, so it's very flat, or needs more of the face to move.", "Its reaction energy is that of a lower form of the product, to which no way was calculated."]}}], "notes_on_the_results": {"doubts": ["The bound molecule has a bond far longer than in the gas (Ru–C, by 61%), so it's only loosely called whole. Its binding, and the barriers that count from it, are those of a molecule that has already opened or partly come apart."]}}, "AlN": {"cell": "1.00 nm², 144 atoms before the gas, 1×1 k-points and 540 eV", "whole_molecule": {"held_by": "no bond or hydrogen bond, going by distances", "shortest_distances_Å": {"its O to the face's H": 2.48}, "bader_charge_of_the_bound_molecule_e": -0.02, "binding_energy_eV": {"r²SCAN+rVV10": -0.53, "rev-vdW-DF2": -0.44, "optB88-vdW": -0.63, "HSE06-D3(BJ)": -0.54, "ωB97M-V": -0.55, "spread": "0.19 eV (36%)"}, "vibrations": "calculated", "desorption": {"log10_prefactor_per_second_at_250_C": 16.9, "log10_rate_constant_per_second": {"r²SCAN+rVV10": [11.9, 12.9, "at once"], "rev-vdW-DF2": ["at once", "at once", "at once"], "optB88-vdW": [10.7, 11.9, 12.7], "HSE06-D3(BJ)": [11.8, 12.8, "at once"], "ωB97M-V": [11.6, 12.7, "at once"]}}}, "fastest_reaction_by_r²SCAN+rVV10_at_250_C": {"equation": "Ru(tmm)(CO)₃ → Ru(tmm)(CO)₂* + CO", "doubts": ["Some of these results are doubtful; see the notes after them."], "sort": "loss of its CO to the gas", "lengths_at_its_top_Å": {"Ru–C, parting": 2.12, "Ru–N, forming": 3.34}, "barrier_eV": {"r²SCAN+rVV10": 1.81, "rev-vdW-DF2": 1.77, "optB88-vdW": 1.66, "HSE06-D3(BJ)": 1.92, "ωB97M-V": 2.05, "spread": "0.39 eV (22%)"}, "reaction_energy_with_the_by_product_in_the_gas_eV": {"r²SCAN+rVV10": 0.76, "rev-vdW-DF2": 0.86, "optB88-vdW": 0.62, "HSE06-D3(BJ)": 0.68, "ωB97M-V": 0.45, "spread": "0.41 eV (54%)"}, "desorption_barrier_of_the_by_product_eV": {"r²SCAN+rVV10": 0.17, "rev-vdW-DF2": 0.16, "optB88-vdW": 0.23, "HSE06-D3(BJ)": 0.19, "ωB97M-V": 0.18, "spread": "0.07 eV (41%)"}, "vibrations": "calculated", "log10_prefactor_per_second_at_250_C": 13.2, "notes_on_the_results": {"doubts": ["Its saddle is very loose, or another motion's."]}}, "log10_rate_of_the_fastest_reaction_per_site_per_second": {"r²SCAN+rVV10": [-15.6, -12.6, -10.5], "rev-vdW-DF2": [-16.2, -13.1, -10.9], "optB88-vdW": [-12.6, -10.2, -8.5], "HSE06-D3(BJ)": [-16.8, -13.6, -11.3], "ωB97M-V": [-18.2, -14.7, -12.3], "spread": [5.6, 4.5, 3.8]}, "other_reactions": [{"equation": "N–H* + Ru(tmm)(CO)₃ → N–Ru(CO)₃(tmm·H)*", "doubts": ["Some of these results are doubtful; see the notes after them."], "r²SCAN+rVV10": {"reaction_energy_eV": 0.75}, "notes_on_the_results": {"doubts": ["At 250 °C its product mostly falls back.", "Another proposed path, which might be lower, came to nothing in DFT.", "A path with a saddle 0.27 eV lower was passed over, for its poorer product or its other stages.", "Its reaction energy is that of a lower form of the product, to which no way was calculated."]}}]}}, "inhibitor_on_the_clean_surfaces": {"Ru(0001)": {"cell": "1.01 nm², 64 atoms before the gas, 3×3 k-points and 510 eV", "whole_molecule": {"held_by": "6 bonds between its C and the face's Ru", "shortest_distances_Å": {"its C to the face's Ru": 2.1}, "its_most_stretched_bond": "C–C, by 18%", "bader_charge_of_the_bound_molecule_e": -0.62, "binding_energy_eV": {"r²SCAN+rVV10": -3.57, "rev-vdW-DF2": -3.21, "optB88-vdW": -3.04, "spread": "0.53 eV (15%)"}, "vibrations": "calculated", "desorption": {"log10_prefactor_per_second_at_250_C": 18.8, "log10_rate_constant_per_second": {"r²SCAN+rVV10": [-23.7, -15.5, -10.0], "rev-vdW-DF2": [-19.3, -12.0, -7.1], "optB88-vdW": [-17.3, -10.4, -5.7], "spread": [6.4, 5.1, 4.3]}}}, "fastest_reaction_by_r²SCAN+rVV10_at_250_C": {"equation": "hexyne → C₆H₉* + H*, by C–H scission", "doubts": ["Some of these results are doubtful; see the notes after them."], "sort": "scission of one of its C–H bonds", "lengths_at_its_top_Å": {"C–H, parting": 1.59}, "bader_charge_of_the_gas's_atoms_at_its_end_e": -0.98, "barrier_eV": {"r²SCAN+rVV10": 0.36, "rev-vdW-DF2": 0.35, "optB88-vdW": 0.42, "spread": "0.07 eV (19%)"}, "top_eV": {"r²SCAN+rVV10": -3.21, "rev-vdW-DF2": -2.86, "optB88-vdW": -2.62, "spread": "0.59 eV (18%)"}, "reaction_energy_eV": {"r²SCAN+rVV10": -3.83, "rev-vdW-DF2": -3.44, "optB88-vdW": -3.21, "spread": "0.62 eV (16%)"}, "vibrations": "calculated", "log10_prefactor_per_second_at_250_C": 13.2, "notes_on_the_results": {"doubts": ["By r²SCAN+rVV10 at 250 °C its H could return within a second, so its rate holds only if that H is carried off.", "Its reaction energy is that of a lower form of the product, to which no way was calculated."]}}, "log10_rate_of_the_fastest_reaction_per_site_per_second": {"r²SCAN+rVV10": [5.5, 5.4, 5.4], "rev-vdW-DF2": [5.5, 5.4, 5.4], "optB88-vdW": [5.5, 5.4, 5.4], "spread": [0.0, 0.0, 0.0]}}, "AlN": {"cell": "1.00 nm², 144 atoms before the gas, 1×1 k-points and 510 eV", "whole_molecule": {"held_by": "no bond or hydrogen bond, going by distances", "shortest_distances_Å": {"its H to the face's H": 2.24}, "bader_charge_of_the_bound_molecule_e": -0.01, "binding_energy_eV": {"r²SCAN+rVV10": -0.55, "rev-vdW-DF2": -0.47, "optB88-vdW": -0.66, "HSE06-D3(BJ)": -0.55, "ωB97M-V": -0.6, "spread": "0.19 eV (35%)"}, "vibrations": "calculated", "desorption": {"log10_prefactor_per_second_at_250_C": 16.7, "log10_rate_constant_per_second": {"r²SCAN+rVV10": [11.5, 12.5, "at once"], "rev-vdW-DF2": [12.4, "at once", "at once"], "optB88-vdW": [10.1, 11.4, 12.2], "HSE06-D3(BJ)": [11.4, 12.5, "at once"], "ωB97M-V": [10.9, 12.0, 12.7], "spread": [2.3, null, null]}}}, "fastest_reaction_by_r²SCAN+rVV10_at_250_C": {"equation": "N–H* + hexyne → N–(hexyne·H)*", "doubts": ["Its top is the highest structure on the lowest way through all that DFT's search calculated, and may be no true saddle.", "Some of these results are doubtful; see the notes after them."], "sort": "addition of the face's N–H across its C≡C bond", "lengths_at_its_top_Å": {"N–H, parting": 1.1, "H–C, forming": 1.67, "C–N, forming": 1.96}, "bader_charge_of_the_gas's_atoms_at_its_end_e": 0.32, "barrier_eV": {"r²SCAN+rVV10": 1.8, "rev-vdW-DF2": 1.73, "optB88-vdW": 1.81, "HSE06-D3(BJ)": 1.9, "ωB97M-V": 2.1, "spread": "0.37 eV (21%)"}, "top_eV": {"r²SCAN+rVV10": 1.25, "rev-vdW-DF2": 1.26, "optB88-vdW": 1.15, "HSE06-D3(BJ)": 1.35, "ωB97M-V": 1.5, "spread": "0.35 eV (28%)"}, "reaction_energy_eV": {"r²SCAN+rVV10": -0.85, "rev-vdW-DF2": -0.74, "optB88-vdW": -0.82, "HSE06-D3(BJ)": -0.91, "ωB97M-V": -0.78, "spread": "0.17 eV (20%)"}, "vibrations": "calculated", "log10_prefactor_per_second_at_250_C": 11.0, "notes_on_the_results": {"doubts": ["An approximate top stands in for its transition state, so its rate is rough.", "Its reaction energy is that of a lower form of the product, to which no way was calculated."]}}, "log10_rate_of_the_fastest_reaction_per_site_per_second": {"r²SCAN+rVV10": [-15.5, -12.7, -10.7], "rev-vdW-DF2": [-15.6, -12.7, -10.8], "optB88-vdW": [-14.3, -11.7, -9.9], "HSE06-D3(BJ)": [-16.7, -13.6, -11.5], "ωB97M-V": [-18.4, -15.0, -12.7], "spread": [4.1, 3.3, 2.8]}}}, "inhibitor_layers": {"Ru(0001)": {"form": "a layer of C₆H₉ from hexyne, held by C–Ru bonds (hexyne → C₆H₉* + ½ H₂)", "molecules_in_the_cell": 5, "molecules_per_nm2": 3.2, "height_Å": 4.8, "bonds_to_the_face": {"C–Ru": {"for_each_molecule": 6.4, "mean_Å": 2.18}}, "share_of_the_face_hidden_from_above": 0.94, "widest_opening_from_above_Å": 0.9, "widest_opening_with_one_missing_Å": 1.8, "energy_of_adding_the_first_eV": {"r²SCAN+rVV10": -3.16, "rev-vdW-DF2": -2.88, "optB88-vdW": -2.71, "spread": "0.45 eV (14%)"}, "loss_by_H₂": {"equation": "C₆H₉* + H₂ → hexyne + H*", "doubts": ["Some of these results are doubtful; see the notes after them."], "note": "Its top isn't given, as no sound one was located.", "reaction_energy_with_the_by_product_in_the_gas_eV": {"r²SCAN+rVV10": 1.73, "rev-vdW-DF2": 1.53, "optB88-vdW": 1.47, "spread": "0.26 eV (15%)"}, "vibrations": "calculated", "log10_rate_per_molecule_per_second": {"r²SCAN+rVV10": [-13.5, -7.6, -4.6], "rev-vdW-DF2": [-9.5, -5.5, -3.0], "optB88-vdW": [-8.5, -4.9, -2.5], "spread": [5.0, 2.7, 2.1]}, "notes_on_the_results": {"doubts": ["One of its bonds parts where no saddle was located, so its saddle is that of another stage.", "The layer is crowded, in that its weakest molecule gains 1.7 eV less than a lone one in r²SCAN+rVV10. Any one molecule's loss can relieve that, so a fast loss may only thin the layer."]}}}, "AlN": {"no_layer": "No layer was built, since by r²SCAN+rVV10 the whole molecule leaves within a second even at 100 °C, and no reaction that was found would leave a lasting product within an hour at 1 kPa and up to 400 °C."}}, "precursor_on_a_full_layer": {"Ru(0001)": {"cell": "1.57 nm², with 175 atoms in the slab and its layer, 2×2 k-points and a cutoff of 540 eV", "not_searched": ["No attack on the inhibitor was searched, since none of the usual sorts suits it and this precursor."], "whole_molecule": {"held_by": "no bond or hydrogen bond, going by distances", "shortest_distances_Å": {"its H to an inhibitor's H": 2.21}, "height_of_its_Ru_above_the_undisturbed_layer's_highest_heavy_atom_Å": 2.8, "bader_charge_of_the_bound_molecule_e": -0.02, "binding_energy_eV": {"r²SCAN+rVV10": -0.45, "rev-vdW-DF2": -0.34, "optB88-vdW": -0.52, "spread": "0.18 eV (40%)"}, "vibrations": "estimated", "desorption": {"log10_rate_constant_per_second": {"r²SCAN+rVV10": ["at once", "at once", "at once"], "rev-vdW-DF2": ["at once", "at once", "at once"], "optB88-vdW": [12.7, "at once", "at once"]}}}, "fastest_reaction_by_r²SCAN+rVV10_at_250_C": {"equation": "Ru(tmm)(CO)₃ → C₇H₅O₃Ru* + H*, by C–H scission", "doubts": ["Some of these results are doubtful; see the notes after them."], "sort": "scission of one of its C–H bonds", "lengths_at_its_top_Å": {"C–H, parting": 1.68}, "barrier_eV": {"r²SCAN+rVV10": 1.91, "rev-vdW-DF2": 2.06, "optB88-vdW": 2.13, "spread": "0.22 eV (12%)"}, "top_eV": {"r²SCAN+rVV10": 1.45, "rev-vdW-DF2": 1.72, "optB88-vdW": 1.6, "spread": "0.27 eV (19%)"}, "reaction_energy_eV": {"r²SCAN+rVV10": 0.57, "rev-vdW-DF2": 0.87, "optB88-vdW": 0.72, "spread": "0.30 eV (53%)"}, "vibrations": "estimated", "log10_prefactor_per_second_at_250_C": 11.4, "notes_on_the_results": {"doubts": ["By r²SCAN+rVV10 at 250 °C its H could return within a second, so its rate holds only if that H is carried off.", "The search moved inhibitors by up to 2.1 Å across the face, and the energies include that. No barrier to those moves was calculated, so the layer may block more than this shows."]}}, "log10_rate_of_the_fastest_reaction_per_site_per_second": {"r²SCAN+rVV10": [-17.9, -15.0, -12.9], "rev-vdW-DF2": [-20.9, -17.1, -14.6], "optB88-vdW": [-17.3, -14.2, -12.3], "spread": [3.6, 2.9, 2.3]}, "other_reactions": [{"equation": "Ru(tmm)(CO)₃ → Ru(tmm)(CO)₂* + CO*", "r²SCAN+rVV10": {"reaction_energy_eV": -0.48}}]}}, "precursor_on_a_layer_with_one_molecule_missing": {"Ru(0001)": {"cell": "1.57 nm², with 160 atoms in the slab and its layer, 2×2 k-points and a cutoff of 540 eV", "not_searched": ["No attack on the inhibitor was searched, since none of the usual sorts suits it and this precursor."], "whole_molecule": {"held_by": "no bond or hydrogen bond, going by distances", "shortest_distances_Å": {"its H to an inhibitor's H": 2.08}, "height_of_its_Ru_above_the_undisturbed_layer's_highest_heavy_atom_Å": 2.1, "bader_charge_of_the_bound_molecule_e": -0.02, "binding_energy_eV": {"r²SCAN+rVV10": -0.55, "rev-vdW-DF2": -0.39, "optB88-vdW": -0.61, "spread": "0.22 eV (40%)"}, "vibrations": "estimated", "desorption": {"log10_rate_constant_per_second": {"r²SCAN+rVV10": [12.4, "at once", "at once"], "rev-vdW-DF2": ["at once", "at once", "at once"], "optB88-vdW": [11.6, 12.8, "at once"]}}}, "fastest_reaction_by_r²SCAN+rVV10_at_250_C": {"equation": "Ru(tmm)(CO)₃ → C₇H₅O₃Ru* + H*, by C–H scission", "doubts": ["Some of these results are doubtful; see the notes after them."], "sort": "scission of one of its C–H bonds", "lengths_at_its_top_Å": {"C–H, parting": 1.55}, "barrier_eV": {"r²SCAN+rVV10": 1.2, "rev-vdW-DF2": 1.31, "optB88-vdW": 1.48, "spread": "0.28 eV (23%)"}, "top_eV": {"r²SCAN+rVV10": 0.65, "rev-vdW-DF2": 0.92, "optB88-vdW": 0.87, "spread": "0.27 eV (42%)"}, "reaction_energy_eV": {"r²SCAN+rVV10": 0.05, "rev-vdW-DF2": 0.36, "optB88-vdW": 0.34, "spread": "0.31 eV"}, "vibrations": "estimated", "log10_prefactor_per_second_at_250_C": 11.6, "notes_on_the_results": {"doubts": ["By r²SCAN+rVV10 at 250 °C its H could return within a second, so its rate holds only if that H is carried off."]}}, "log10_rate_of_the_fastest_reaction_per_site_per_second": {"r²SCAN+rVV10": [-8.1, -7.0, -6.1], "rev-vdW-DF2": [-11.3, -9.5, -8.3], "optB88-vdW": [-10.7, -9.1, -7.9], "spread": [3.2, 2.5, 2.2]}}}, "comparison": {"about": "These are calculated steps on ideal slabs, and no forecast of whether or where a film grows, even where the methods agree. A rule that we built on such steps called 22 of 50 published cases of selective deposition rightly (44%), where always saying “no selectivity” gets 25. What follows comes from the same states as the rates above. The precursor's uptake is how often an empty site gains it for at least a second. Where the bound molecule stays that long, every collision is assumed to count, less any that a calculated saddle before that state turns back. Otherwise it's the collisions times the chance of its likeliest reaction that leaves its central atom there. It has a range where a product can fall back or carry that atom off, or where the whole molecule, if it ignored its neighbours, would fill most sites but leaves within a second, as the further step that uses that state up takes a second or no time. Where r²SCAN+rVV10 has a by-product leave within that second, its calculated exit is the further step, and gives no range. By our own criterion the inhibitor stays where a lone molecule takes the layer's form within 100 s at 100 Pa, and then can't return to the gas within a second. A form that loses an H to a metal, or an acidic one to a bare metallic nitride's N or a metal's adsorbed O (whose hop to the metal is assumed), stays instead unless it's over 0.2 eV uphill in free energy, with that H adsorbed or gone as H₂ at 0.1 Pa, and always where we lack the H's energy. The layer is then taken to be complete, unless heat removes one of its molecules, or takes one over the top of a scission on a metal (other than a β hydrogen's), within a second, which may only thin it, and the precursor then has no rate. Nor has it where a form that wouldn't last crosses such a top, or loses one of two fragments other than H, sooner than it returns to the gas. Otherwise, where no form stays the surface is taken to be clean, though a few molecules may still break there, and where only another form does, whose layer wasn't calculated, the precursor has no rate. A layer is full by our own cut-off on what a further molecule gains, and a missing molecule's site is as it was before the inhibitor came. Further bonds, cross-links and reactions of a molecule's leftover ligands are left out, and only a few sorts of loss were searched. A form that has given off a by-product is assumed not to return, though on a hydroxylated oxide it might, by taking a neighbouring OH's proton.", "the_inhibitor's_fate": {"Ru(0001)": {"note": "These leave out its decomposition, which has no calculated rate.", "r²SCAN+rVV10": ["stays unless it decomposes", "stays unless it decomposes", "stays unless it decomposes"], "rev-vdW-DF2": ["stays unless it decomposes", "stays unless it decomposes", "stays unless it decomposes"], "optB88-vdW": ["stays unless it decomposes", "stays unless it decomposes", "stays unless it decomposes"]}, "AlN": {"r²SCAN+rVV10": ["reacts too slowly to stay", "reacts too slowly to stay", "reacts too slowly to stay"], "rev-vdW-DF2": ["reacts too slowly to stay", "reacts too slowly to stay", "reacts too slowly to stay"], "optB88-vdW": ["reacts too slowly to stay", "reacts too slowly to stay", "reacts too slowly to stay"], "HSE06-D3(BJ)": ["reacts too slowly to stay", "reacts too slowly to stay", "reacts too slowly to stay"], "ωB97M-V": ["reacts too slowly to stay", "reacts too slowly to stay", "reacts too slowly to stay"]}}, "log10_of_the_precursor's_uptake_on_Ru(0001)_over_that_on_AlN": {"without the inhibitor": {"r²SCAN+rVV10": [19.8, 16.8, 14.6], "rev-vdW-DF2": [20.4, 17.3, 15.1], "optB88-vdW": [16.9, 14.4, 12.6], "spread": [3.5, 2.9, 2.5]}}, "at_250_C": {"the inhibitor": "By r²SCAN+rVV10, on Ru(0001) the inhibitor stays unless it decomposes, and on AlN it reacts too slowly to stay. On Ru(0001) one more molecule would still lower the free energy, by about 0.1 eV, so a real layer may be denser, and may block better. On Ru(0001) no rate is given for the layer's loss by heat. The film's own surface is like Ru(0001), so in this model further doses of the inhibitor would fare on the film as they do there.", "without the inhibitor": "By r²SCAN+rVV10, on Ru(0001) the precursor binds by 4.2 eV and stays, and is assumed to be taken up at every collision, which is an upper limit, as any barrier on its way in is left out. On Ru(0001) its bound state already has a bond far longer than in the gas, and so is partly reacted. On AlN the precursor is taken up by reacting (Ru(tmm)(CO)₃ → Ru(tmm)(CO)₂* + CO), at under 10^-10 s⁻¹. On AlN that reaction may have an easier way than the one that is given, so the rate may be too low. Its calculated uptake is at least tenfold faster on Ru(0001) by all 3 methods."}}, "run_times": {"about": "Measured hours of all the calculations that this pair draws on, most of which other records share. A card is a GPU.", "programs": ["dft", "dft", "PET-MAD-S 1.6.0", "simple-dftd3 1.7"], "r²SCAN+rVV10": {"core_hours": 1289.72, "card_hours": 2.06}, "rev-vdW-DF2": {"core_hours": 191.11}, "optB88-vdW": {"core_hours": 189.45}, "HSE06-D3(BJ)": {"core_hours": 3.61, "card_hours": 0.12}, "ωB97M-V": {"core_hours": 10.72, "card_hours": 0.19}, "searches, and other runs": {"core_hours": 518.83, "card_hours": 0.28}}}